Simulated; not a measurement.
{"formula": "Dy2O2(CN2)", "space_group": "P-3m1", "property": "large polarons", "method": {"name": "r²SCAN, by Fröhlich's model and Feynman's solution of it, from the band masses, the Born charges and the vibrations at Γ", "program": "our DFT code", "known_error": "In our tests on six simple semiconductors and halides, the electrons' coupling lay within 20% of the value that follows from measurements in five (listed by Devreese, arXiv:cond-mat/0004497) and was half of it in CuCl (whose measured phonon we took from memory), and holes, edges of d or f bands and compounds of Pb, Bi or Po weren't tested; none of those tests used our PAW files with 4f in the core."}, "notes": ["With 4f held in the core, the band edges are those of the other electrons, and the real crystal may have a 4f level between them.", "Masses are in electron masses, at the polar phonons' energy from each band edge, and α is the Fröhlich coupling. The model leaves out short-range forces, which can trap a carrier whatever its α.", "Here k is in the reciprocal vectors of the cell that is given.", "The remaining notes are on the crystal's structure and ground state.", "Dy is calculated as trivalent, with its 4f electrons held in the core, so their moment and levels are left out. Its PAW file is pslibrary's, regenerated with an added f projector that was set by agreement with VASP.", "The gap in r²SCAN is usually too narrow, but the 4f levels that are left out, above all Pr's and Tb's, can really lie inside a wide gap, and make the real one narrower still."], "caution": "Some of these results are doubtful; see the notes after them.", "values": {"electron_frohlich_coupling": 2.18, "electron_polaron_binding_meV": 142, "electron_polaron_mass_m_e": 1.1, "hole_frohlich_coupling": 5.37, "hole_polaron_binding_meV": 365, "hole_polaron_mass_m_e": null, "mean_longitudinal_polar_phonon_meV": 62}, "structure": {"cell": {"a": 3.705, "c": 8.156}, "sites": [["Dy", "2d", "1/3", "2/3", 0.3229], ["C", "1a", 0, 0, 0], ["O", "2d", "1/3", "2/3", 0.6026], ["N", "2c", 0, 0, 0.1504]], "relaxed_in": "r²SCAN", "starting_structure": "a calculated one from the Materials Project"}, "ground_state": {"method": "r²SCAN", "program": "our DFT code", "energy_above_hull_meV_per_atom": 0, "magnetic_order_without_4f_moments": "none"}, "notes_on_the_results": {"notes": ["ε∞ is 3.83 and ε₀ is 10.8, and 1/ε∞ − 1/ε₀, as a mean over directions, is 0.170. The longitudinal polar modes that screen most lie between 32 and 82 meV.", "Electrons, at Γ: the conductivity mass is 0.71, and α uses ⟨√m⟩² = 0.73. Summed over the polar modes, α is 2.18, and with a mean phonon of 63 meV the length √(ħ/2mω) is 9.1 Å. The polaron is bound by 142 meV, and its mass is 1.1.", "Holes, at a point near k = (0.06, 0, 0.1): the conductivity mass is 3.7, and α uses ⟨√m⟩² = 4.4. Summed over the polar modes, α is 5.37, and with a mean phonon of 63 meV the length √(ħ/2mω) is 3.7 Å. The polaron is bound by 365 meV, and its mass is 25. With the band's anisotropy, the coupling is taken to add to the polaron's mass as α = 5.98 would in a round band. By direction and band, the masses run from about 2.0 to 8.4 or more, so one mass stands for them only roughly. The polaron's mass counts as no value, since at so strong a coupling it rises steeply with any error in α, and the carrier may trap itself."]}, "run_times": {"this_property": ["Our DFT code, r²SCAN DFPT Γ-point phonons, permittivity and Born charges with their ground state (7 atoms, 108 k-points, 144-point k-mesh for the field's response in a reduced basis, 400-point k-mesh for the sum of the electric susceptibility): 1.9 min on 4 vCPUs (Intel Xeon).", "Our DFT code, r²SCAN single point with band energies, 3 runs (7 atoms, 108 k-points): from 4 s (bands at 1 k-point) to 7 s (bands at 197 k-points) on 4 vCPUs (Intel Xeon), summing to 17 s.", "Together these used 8.7 vCPU-minutes."]}}